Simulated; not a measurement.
{"formula": "AgAu6Al2", "space_group": "Amm2", "property": "orbital make-up of the electronic states", "method": {"name": "r²SCAN, with Löwdin's projections of the states", "program": "our DFT code", "known_error": "In our tests on 61 crystals, our DFT code and VASP agreed within 0.05 eV on a centre and 1 point on a share nine times in ten, but another choice of orbitals often changes a share by 10 to 60% of itself, and typically moves a centre by 0.1 eV, or by 0.3 for an early metal's d and 0.7 for a metal's p."}, "notes": ["Our DFT code projects the states on free atoms' orbitals, made orthogonal by Löwdin's method, and our own script averages over energy, so counts and shares are approximate.", "A shell's centre is the mean energy of the middle 80% of its filled states, over all its element's atoms, and its marks are the means around their 10% and 90% points. Its count includes its share of the bonds, so a formally empty shell has one too.", "Energies are from the Fermi level, and states are counted down to −12 eV, or −17 for Al 3p. A shell may have gaps between its marks, so its centre is a mean and needn't be a level. Weight in a distant band can pull a mark far out, and the centre too.", "Densities of states are of both spins, and are converged to about 5%, except beside narrow peaks and in dips. Those at the Fermi level are averaged over about 0.1 eV, so beside a steep edge they take in its tail.", "These states are calculated without spin–orbit coupling, which would split Au 5d."], "caution": "Some of these results are doubtful; see the notes after them.", "values": {"filled_shells": {"Ag 4d": {"electrons_per_atom": 9.9, "centre_eV": -4.37, "lower_mark_eV": -6.1, "upper_mark_eV": -3.1}, "Au 5d": {"electrons_per_atom": 9.7, "centre_eV": -4.86, "lower_mark_eV": -6.5, "upper_mark_eV": -3.1}, "Al 3p": {"electrons_per_atom": 2.4, "centre_eV": -4.45, "lower_mark_eV": -7.8, "upper_mark_eV": -0.7}}, "states_at_the_fermi_level_per_eV_per_atom": 0.22, "mean_states_per_eV_per_atom_in_ranges_from_the_fermi_level": {"−1.5 to 0 eV": 0.28, "−0.3 to 0 eV": 0.23, "0 to 0.3 eV": 0.24, "0 to 1.5 eV": 0.28}, "shares_at_the_fermi_level_percent": {"Al 3p": 32, "Au 5d": 17, "Ag 4d": 2, "the rest": 50}, "states_at_the_fermi_level_per_eV_per_atom_of_its_element": {"Ag 4d": 0.038, "Au 5d": 0.056, "Al 3p": 0.32}}, "structure": {"cell": {"a": 4.226, "b": 11.646, "c": 6.686}, "sites": [["Ag", "2a", 0, 0, 0], ["Au", "2a", 0, 0, 0.4366], ["Au", "2b", 0.5, 0, 0.7085], ["Au", "4d", 0, 0.2435, 0.2709], ["Au", "4e", 0.5, 0.1623, 0.0151], ["Al", "4e", 0.5, 0.1313, 0.3962]], "relaxed_in": "r²SCAN", "starting_structure": "a calculated one from the Alexandria database"}, "ground_state": {"method": "r²SCAN", "program": "our DFT code", "energy_above_hull_meV_per_atom": 86, "magnetic_order": "none"}, "notes_on_the_results": {"notes": ["Within 1.5 eV of the Fermi level the density of states, per eV and atom and averaged over about 0.1 eV, is highest (0.35) at the upper end of that range. Within 1.5 eV of the Fermi level it is lowest (0.22) at the Fermi level.", "The rest of the states lies in shells that aren't named, such as most elements' outer s, or in no orbital, as between the atoms. At the Fermi level it is so large that the named shells are a poor description. Most metals' empty p shells aren't projected on, so their neighbours' counts and shares take in part of that weight."]}, "run_times": {"this_property": ["Our DFT code, r²SCAN single point with density of states (9 atoms, 324 k-points, 2,304-point k-mesh for the density of states): 35 s on 16 vCPUs (AMD EPYC)."]}}